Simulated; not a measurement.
{"formula": "BaNi2", "space_group": "P2_1/m", "property": "magnetocrystalline anisotropy and orbital moments", "method": {"name": "r²SCAN with spin–orbit coupling, in the projected form, by second variation, summed by tetrahedra, without the spins' canting", "program": "dft", "known_error": "On 20 ferromagnetic metals in our tests, given their measured structures and orders, it had the measured easy direction for 16 and the anisotropy constant within a factor of two for 10, but another order can reverse its sign. r²SCAN has no unique form for spins that can tilt. On 60 random magnets with small cells, in the DFT code but with smearing, older PAW data and coarser k-meshes, the spin–orbit part in its multicollinear form, which we trust less, differed from the projected form's by a median of 21%, and had the other sign for 6."}, "notes": ["The anisotropy is for 0 K, and includes the dipolar energy. We haven't tested the orbital moments against measurements.", "An element's sites are numbered as they come in the structure.", "The remaining notes are on the crystal's structure and ground state.", "r²SCAN+rVV10 can give a metal moments that are too large, or that the real one lacks, and can choose the wrong order."], "caution": "The crystal's structure or ground state is in some doubt; see the notes after the results.", "structure": {"cell": {"a": 4.57, "b": 4.069, "c": 8.897, "beta": 90.74}, "sites": [["Ba", "2e", 0.2399, 0.25, 0.2727], ["Ni", "2e", 0.1227, 0.25, 0.9537], ["Ni", "2e", 0.6277, 0.25, -0.0004]], "relaxed_in": "r²SCAN+rVV10", "starting_structure": "a calculated one from the Alexandria database"}, "values": {"anisotropy_constant_MJ_per_m3": 0.27, "anisotropy_energy_meV_per_magnetic_atom": 0.069, "easy_axis": "[1 0 0.02]", "hard_axis": "b", "direction_is_clear_of_the_k_point_error": true, "spin_magnetisation_T": 0.16, "orbital_moments_μB": {"spins along [1 0 0.02]": {"Ba": 0.002, "Ni1": 0.041, "Ni2": 0.035}, "spins along [−0.05 0 1]": {"Ba": 0.0, "Ni1": 0.047, "Ni2": 0.034}}}, "ground_state": {"method": "r²SCAN+rVV10", "program": "dft", "energy_above_hull_meV_per_atom": 86, "magnetic_order": "ferromagnetic"}, "notes_on_the_results": {"notes": ["Spin–orbit coupling is added to the collinear state by second variation. In r²SCAN the spin moments within atomic spheres are Ni1 0.49, Ni2 0.51 μB.", "The easiest direction is [1 0 0.02]. Spins along [−0.05 0 1] cost 0.069 meV per magnetic atom more, and along b, the hardest, 0.095. The barrier between the first two is K = 0.267 MJ/m³, to within about 0.034 from the k-points and how they are summed.", "In meV per magnetic atom, the energy along [−0.05 0 1] less that along [1 0 0.02] is made of +0.078 from spin–orbit coupling in second variation with smearing, −0.013 from removing the smearing and +0.004 from the dipolar fields between the atoms (without a sample's shape). Half the change in each element's spin–orbit energy is Ba −0.015, Ni +0.094. That splits what two elements cause together equally between them, and would add up to the first part if second order were exact.", "Orbital moments are means over a site's atoms, projected on orthogonalised (Löwdin) atomic orbitals, in second variation, and positive where parallel to the atom's spin.", "The anisotropy field 2|K|/M would be 4.1 T and the hardness 3.58, but no field, magnetic hardness or energy product is given as a value where μ₀M is under 0.2 T.", "The dipolar part is summed over the spin density of the run without spin–orbit coupling. It leaves out each atom's field on itself, taking an atom to be all the points that lie nearest to it. With touching spheres as the atoms, it would be +0.005 meV per magnetic atom, in place of +0.004.", "In its projected form, r²SCAN sees the spin density only along the direction that is being tested, so a tilt of the spins away from that direction has no exchange field. Symmetry lets the spins cant when they lie along some of these directions. The projected form leaves out the energy of that canting, which can exceed the whole anisotropy, and reverse its sign.", "The finest k-mesh has 1,728 points. The directions' energies are summed on it by tetrahedra, which have no smearing but converge more slowly with the k-mesh. The density, the spin and orbital moments and the elements' shares have a Gaussian smearing of 0.1 eV. The PAW data and the cutoff, of 528 eV, are the defaults of the DFT code.", "The remaining notes are on the crystal's structure and ground state.", "Learned potentials relaxed some other structures of this formula and put them higher, and DFT didn't calculate them, so one may still be lower."]}, "run_times": {"this_property": ["r²SCAN single point (6 atoms, 216 k-points, spin-polarised): 72 s on 4 vCPUs (Intel Xeon).", "NumPy and SciPy, dipolar sum over the spin density: 7 s on 4 vCPUs (Intel Xeon).", "r²SCAN single point with force-theorem magnetic anisotropy, continued from the converged state (6 atoms, 216 k-points, 1,728-point k-mesh for the non-self-consistent bands, spin-polarised): 7.8 min on 4 vCPUs (Intel Xeon).", "Together these used 37 vCPU-minutes."]}}